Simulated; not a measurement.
{"property": "hyperfine couplings of a paramagnetic defect, as ESR and ENDOR would see them", "host": "monoclinic HfO₂", "formula": "HfO2", "defect": "S on a site of O next to Sn on a site of Hf", "symbol": "S_O–Sn_Hf", "charge": 1, "spin_S": "1/2", "lies_on": "site 2 of O's 2 kinds (3 Hf at a mean 2.08 Å in the crystal)", "method": "Every coupling is calculated by DFT, and not measured, in the plane-wave PAW program VASP 6.6.1 (a patched build), with the tensors as in Szász, Hornos, Marsman and Gali (Phys. Rev. B 88, 075202). Each is under its method's name: the screened hybrid HSE06; DD-PBE0, an unscreened hybrid with a share of 1/ε∞ = 0.22 of exact exchange (with ε∞ from r²SCAN in our DFT code); the meta-GGA r²SCAN; or the GGA PBEsol. With less exact exchange a trapped carrier tends to spread further. The cell has 144 sites, on r²SCAN's lattice from our DFT code, with the Γ point alone, a cutoff of 400 eV and the PAW files Hf_sv, O, S_GW and Sn_d_GW. The starting structure and the spin came from an earlier search over sites, shapes and spins, in r²SCAN and HSE06 in our DFT code. HSE06 relaxed it at that spin, aiming at forces under 0.05 eV/Å. Each method was then made self-consistent at that one structure and spin, from HSE06's orbitals. The contact term includes VASP's perturbative term for the core's polarisation at O, which VASP finds with a GGA's potential in every method. It leaves out the frozen core's polarisation at Hf, S and Sn. No quadrupole coupling is given for Hf, as the field gradient there depends too much on the PAW file or on spin–orbit coupling. The calculation is scalar-relativistic, with no spin–orbit coupling, and so has no g shift and no orbital term. It has no vibrations either. Nuclear spins, moments and abundances are from EasySpin's table, after Stone (IAEA INDC(NDS)-0658 and 0650).", "lab_check": "For nuclei other than transition-metal guests' own, the method passed its check against 73 measured couplings of 45 centres: HSE06's median error in a coupling's size was 7%, with 65 within 30%. DD-PBE0's was 7%, r²SCAN's 10% and PBEsol's 19%. HSE06's median error in 16 measured quadrupole couplings' sizes was 8%, and 58 of 71 centres had the point group of their source's model. Signs weren't checked, and many of the measured values were read from abstracts or from others' tables. Another 8 measured centres have no finished calculation.", "known_error": "In tests in HSE06 on a few centres, the largest coupling of the atom with the most spin changed by up to 7% in a cell twice as large (5 centres, in SiC, AlN, Si₃N₄ and HfO₂), by up to 3% with a higher cutoff and finer grids (9 centres), and by under 1% when relaxed further (10). In the first two of those tests, weaker couplings changed by up to 11% and 6%. All of those were at the Γ point. For five more centres in smaller cells of InGaZnO₄, In₂O₃ and ZnO, three of them at a mean-value point, the higher cutoff and finer grids changed none by over 4%. In narrower gaps the spin reaches further, and the errors are larger: for Se⁺ in Si, in PBEsol, 512 sites on a mesh changed the nearest Si's coupling by about 20%, and a weaker one by over a factor of two. Each PAW file was tested on a few small radicals or free ions, against all-electron X2C in PySCF in the same functional, with the coupling's operator by our own code. Each isotope below has VASP's error in a for the worst test with s-like spin, and for the worst with pure p or d spin, whose a comes from polarisation alone, where there was such a test. Those errors are percentages of the all-electron HSE06 value, and a positive one lies on the side away from zero. With p or d spin, much of r²SCAN's and PBEsol's difference from HSE06 in a is this error in the core's treatment, so b and the atoms' spins compare the functionals more fairly. The field gradients weren't tested in that way. Quadrupole couplings of B, Zn, Ga, Ge and In may be somewhat off. Searching 61 defects again, with three times the random moves, found a lower state at 7 of their 183 stable charges (4%).", "definitions": "Couplings are for H = S·A·I, with the state's whole spin S, and include the sign of the isotope's magnetic moment. The isotropic part a is the contact term. The axial part b is half of the dipolar principal value of largest size, so an axial tensor has a + 2b along its axis and a − b across it. At g = 2, 28.0 MHz splits a line by 1 mT. Vzz is the electric field gradient's principal value of largest size, and η is |Vxx − Vyy|/|Vzz|. In the methods other than HSE06, b and Vzz are from the principal values whose axes lie nearest to HSE06's. An atom's spin is the net spin, in electrons, of all the space that is nearer to it than to any other atom, so a vacancy's is shared among its neighbours. The parts by angular momentum are those within its PAW sphere, which misses much of a diffuse orbital and can take in some of a neighbour's. Places are in Å from the defect's middle. They and the axes are in the Cartesian frame of the primitive cell below. A small v is a vacancy.", "notes": ["In the search this charge was never the lowest, at any Fermi level in the gap, so it would be seen only out of equilibrium, as after light or irradiation.", "A list of an atom's neighbours stops at twelve, so more can lie within its range of lengths."], "structure_in_HSE06": {"in_words": "One Sn lies 0.34 Å from a 7-fold site of Hf, with 6 O at 2.01 to 2.58 Å and 1 S at 2.33 Å. One S lies 0.88 Å from a 3-fold site of O, with 1 Sn at 2.33 Å, 8 O at 2.37 to 2.97 Å and 3 Hf at 2.48 to 2.88 Å. Those two atoms are 2.33 Å apart.", "atoms_as_element_x_y_z_spin": ["Sn -0.48 -1.06 0.04 0.00", "S 0.48 1.06 -0.04 0.48", "O -1.09 -2.23 -1.48 0.00", "O 1.36 -1.89 0.24 0.00", "O -1.51 -2.40 1.15 0.00", "O -2.02 0.25 0.90 0.00", "O 0.33 -0.23 1.94 0.35", "Hf 2.75 1.92 -0.51 0.00", "O -1.53 0.35 -1.84 0.02", "O 1.47 3.47 0.13 0.00", "Hf -0.01 1.45 -2.80 0.03", "O -1.01 2.98 -1.53 0.04", "Hf -0.83 1.42 2.50 -0.01", "O -1.51 2.88 1.11 0.00", "O 3.21 0.38 0.89 0.01", "O 1.78 2.43 -2.34 0.03"]}, "spin_on_all_atoms_by_element": {"HSE06": {"Hf": 0.02, "O": 0.5, "S": 0.48, "Sn": 0.0}, "DD-PBE0": {"Hf": 0.02, "O": 0.5, "S": 0.48, "Sn": 0.0}, "r²SCAN": {"Hf": 0.02, "O": 0.51, "S": 0.47, "Sn": 0.0}, "PBEsol": {"Hf": 0.03, "O": 0.53, "S": 0.44, "Sn": 0.0}}, "isotopes": {"³³S": {"I": "3/2", "γ/2π_MHz/T": 3.272, "Q_barn": -0.0678, "natural_abundance_percent": 0.76, "tests_on_radicals": {"with s-like spin": {"all_electron_a_in_HSE06_MHz": 230, "VASP's_error_percent": {"HSE06": 1, "r²SCAN": -3, "PBEsol": 3}}, "with pure p spin": {"all_electron_a_in_HSE06_MHz": 34.3, "VASP's_error_percent": {"HSE06": -1, "r²SCAN": -18, "PBEsol": 18}}, "VASP's_error_in_b_in_HSE06_percent": 0}}, "¹¹⁹Sn": {"I": "1/2", "γ/2π_MHz/T": -15.966, "natural_abundance_percent": 8.59, "tests_on_radicals": {"with s-like spin": {"all_electron_a_in_HSE06_MHz": -4108, "VASP's_error_percent": {"HSE06": -2, "r²SCAN": -3, "PBEsol": 4}}, "with pure p spin": {"all_electron_a_in_HSE06_MHz": -1134, "VASP's_error_percent": {"HSE06": -9, "r²SCAN": -22, "PBEsol": 8}}, "VASP's_error_in_b_in_HSE06_percent": 0}}, "¹⁷O": {"I": "5/2", "γ/2π_MHz/T": -5.774, "Q_barn": -0.0256, "natural_abundance_percent": 0.038, "tests_on_radicals": {"with s-like spin": {"all_electron_a_in_HSE06_MHz": -275, "VASP's_error_percent": {"HSE06": 3, "r²SCAN": 15, "PBEsol": 6}}, "with pure p spin": {"all_electron_a_in_HSE06_MHz": -58.8, "VASP's_error_percent": {"HSE06": 5, "r²SCAN": 69, "PBEsol": 19}}, "VASP's_error_in_b_in_HSE06_percent": 2}}, "¹⁷⁷Hf": {"I": "7/2", "γ/2π_MHz/T": 1.728, "Q_barn": 3.37, "natural_abundance_percent": 18.6, "tests_on_radicals": {"with pure d spin": "none", "with s-like spin": {"all_electron_a_in_HSE06_MHz": 511, "VASP's_error_percent": {"HSE06": 10, "r²SCAN": 10, "PBEsol": 12}}, "VASP's_error_in_b_in_HSE06_percent": -7}}}, "about_the_shells": "No symmetry was imposed on the runs. The approximate point group has those of the crystal's operations that keep the nearby atoms within 0.07 Å (0.2 Å in a flexible network, if its bonds match), and the main spins and their couplings within 15%, in HSE06 or on a mesh if one was run. Spins and tensors are averaged over it, since the supercell and its k-point often have less symmetry than the defect. Where they split like nuclei by more than that, the group found is too low. A shell is the nuclei of one element that lie about as far from the defect's middle and whose principal values match within about 5% of the largest, by symmetry or by chance. Its values are their mean, and its place, neighbours and axis are those of one of them. Only the defect's own atoms, those with the most spin and the most strongly coupled are given, and none that lies nearly as close to the defect's image in the next cell. The values are for one frozen structure, whose spin can be gathered on fewer atoms than ESR finds. A real centre that hops or tunnels between like distortions shows their average, and one on another of the host's sites may differ.", "approximate_point_group": "C1", "shells": [{"nucleus": "³³S", "count": 1, "role": "the defect's own and the one with the most spin in HSE06", "place_Å": "0.48 1.06 -0.04", "neighbours": "1 Sn at 2.33 Å, 2 O at 2.37 to 2.61 Å and 3 Hf at 2.48 to 2.88 Å", "spin_on_each_atom": {"HSE06": 0.481, "DD-PBE0": 0.479, "r²SCAN": 0.467, "PBEsol": 0.438}, "spin_in_its_sphere_in_HSE06": {"s": 0.013, "p": 0.316, "d": 0.005}, "isotropic_a_MHz": {"HSE06": 28.5, "DD-PBE0": 26.1, "r²SCAN": 47.9, "PBEsol": 27.9}, "axial_b_MHz": {"HSE06": 51.2, "DD-PBE0": 50.9, "r²SCAN": 49.0, "PBEsol": 46.1}, "principal_values_in_HSE06_MHz": [131, -23.4, -21.9], "axis_of_b_in_HSE06": "0.26 -0.48 0.84", "quadrupole_coupling_eQVzz/h_MHz": {"HSE06": -27.6, "DD-PBE0": -27.4, "r²SCAN": -25.5, "PBEsol": -24.3}, "η_in_HSE06": 0.71}, {"nucleus": "¹¹⁹Sn", "count": 1, "role": "the defect's own", "place_Å": "-0.48 -1.06 0.04", "from_the_nearest_atom_with_the_most_spin_Å": 2.33, "neighbours": "5 O at 2.01 to 2.22 Å and 1 S at 2.33 Å", "spin_on_each_atom": {"HSE06": 0.002, "DD-PBE0": 0.002, "r²SCAN": 0.001, "PBEsol": 0.003}, "spin_in_its_sphere_in_HSE06": {"s": -0.001, "d": 0.002, "f": 0.001}, "isotropic_a_MHz": {"HSE06": 21.0, "DD-PBE0": 17.8, "r²SCAN": 11.0, "PBEsol": -14.4}, "axial_b_MHz": {"HSE06": -11.2, "DD-PBE0": -11.0, "r²SCAN": -9.38, "PBEsol": -8.92}, "principal_values_in_HSE06_MHz": [38.7, 25.6, -1.37], "axis_of_b_in_HSE06": "0.34 0.86 -0.39"}, {"nucleus": "¹⁷O", "count": 1, "place_Å": "0.33 -0.23 1.94", "from_the_nearest_atom_with_the_most_spin_Å": 2.37, "neighbours": "2 Hf at 2.08 to 2.09 Å, 1 Sn at 2.22 Å and 1 S at 2.37 Å", "spin_on_each_atom": {"HSE06": 0.35, "DD-PBE0": 0.347, "r²SCAN": 0.333, "PBEsol": 0.307}, "spin_in_its_sphere_in_HSE06": {"s": 0.009, "p": 0.306}, "isotropic_a_MHz": {"HSE06": -58.4, "DD-PBE0": -55.4, "r²SCAN": -70.5, "PBEsol": -37.2}, "core's_part_of_a_in_HSE06_MHz": 50.5, "axial_b_MHz": {"HSE06": -58.5, "DD-PBE0": -57.8, "r²SCAN": -55.3, "PBEsol": -48.9}, "principal_values_in_HSE06_MHz": [-175, 0.79, -0.49], "axis_of_b_in_HSE06": "-0.17 -0.49 0.85", "quadrupole_coupling_eQVzz/h_MHz": {"HSE06": -4.59, "DD-PBE0": -4.52, "r²SCAN": -4.2, "PBEsol": -3.63}, "η_in_HSE06": 0.19}, {"nucleus": "¹⁷O", "count": 1, "place_Å": "-1.01 2.98 -1.53", "from_the_nearest_atom_with_the_most_spin_Å": 2.84, "neighbours": "4 Hf at 2.15 to 2.24 Å", "spin_on_each_atom": {"HSE06": 0.039, "DD-PBE0": 0.04, "r²SCAN": 0.045, "PBEsol": 0.049}, "spin_in_its_sphere_in_HSE06": {"s": 0.002, "p": 0.031}, "isotropic_a_MHz": {"HSE06": -11.4, "DD-PBE0": -11.1, "r²SCAN": -13.7, "PBEsol": -8.74}, "core's_part_of_a_in_HSE06_MHz": 5.08, "axial_b_MHz": {"HSE06": -6.23, "DD-PBE0": -6.34, "r²SCAN": -7.16, "PBEsol": -7.42}, "principal_values_in_HSE06_MHz": [-23.9, -5.25, -5.2], "axis_of_b_in_HSE06": "-0.56 0.67 -0.48", "quadrupole_coupling_eQVzz/h_MHz": {"HSE06": -0.64, "DD-PBE0": -0.64, "r²SCAN": -0.64, "PBEsol": -0.64}, "η_in_HSE06": 0.36}, {"nucleus": "¹⁷O", "count": 1, "place_Å": "1.78 2.43 -2.34", "from_the_nearest_atom_with_the_most_spin_Å": 2.97, "neighbours": "3 Hf at 2.08 to 2.14 Å", "spin_on_each_atom": {"HSE06": 0.03, "DD-PBE0": 0.031, "r²SCAN": 0.032, "PBEsol": 0.035}, "spin_in_its_sphere_in_HSE06": {"s": 0.001, "p": 0.023}, "isotropic_a_MHz": {"HSE06": -7.0, "DD-PBE0": -6.75, "r²SCAN": -8.48, "PBEsol": -4.88}, "core's_part_of_a_in_HSE06_MHz": 3.74, "axial_b_MHz": {"HSE06": -4.67, "DD-PBE0": -4.71, "r²SCAN": -5.03, "PBEsol": -5.09}, "principal_values_in_HSE06_MHz": [-16.3, -2.36, -2.31], "axis_of_b_in_HSE06": "-0.31 -0.43 0.85", "quadrupole_coupling_eQVzz/h_MHz": {"HSE06": 1.93, "DD-PBE0": 1.88, "r²SCAN": 1.71, "PBEsol": 1.62}, "η_in_HSE06": 0.52}, {"nucleus": "¹⁷⁷Hf", "count": 1, "place_Å": "-0.01 1.45 -2.80", "from_the_nearest_atom_with_the_most_spin_Å": 2.82, "neighbours": "6 O at 2.03 to 2.23 Å and 1 S at 2.82 Å", "spin_on_each_atom": {"HSE06": 0.033, "DD-PBE0": 0.033, "r²SCAN": 0.031, "PBEsol": 0.033}, "spin_in_its_sphere_in_HSE06": {"p": 0.002, "d": 0.014}, "isotropic_a_MHz": {"HSE06": 7.17, "DD-PBE0": 6.97, "r²SCAN": 6.84, "PBEsol": 7.58}, "axial_b_MHz": {"HSE06": 4.13, "DD-PBE0": 4.15, "r²SCAN": 4.11, "PBEsol": 4.04}, "principal_values_in_HSE06_MHz": [15.4, 3.17, 2.9], "axis_of_b_in_HSE06": "0.35 -0.33 0.88"}, {"nucleus": "¹⁷⁷Hf", "count": 1, "place_Å": "-0.83 1.42 2.50", "from_the_nearest_atom_with_the_most_spin_Å": 2.88, "neighbours": "7 O at 2.05 to 2.31 Å and 1 S at 2.88 Å", "spin_on_each_atom": {"HSE06": -0.009, "DD-PBE0": -0.008, "r²SCAN": -0.007, "PBEsol": -0.006}, "spin_in_its_sphere_in_HSE06": {"p": -0.001, "d": -0.008}, "isotropic_a_MHz": {"HSE06": -12.0, "DD-PBE0": -11.7, "r²SCAN": -11.5, "PBEsol": -9.38}, "axial_b_MHz": {"HSE06": 0.39, "DD-PBE0": 0.38, "r²SCAN": 0.35, "PBEsol": 0.27}, "principal_values_in_HSE06_MHz": [-12.6, -12.2, -11.2], "axis_of_b_in_HSE06": "0.77 0.39 0.51"}, {"nucleus": "¹⁷⁷Hf", "count": 1, "place_Å": "2.75 1.92 -0.51", "from_the_nearest_atom_with_the_most_spin_Å": 2.48, "neighbours": "6 O at 2.06 to 2.18 Å and 1 S at 2.48 Å", "spin_on_each_atom": {"HSE06": -0.002, "DD-PBE0": -0.002, "r²SCAN": -0.003, "PBEsol": 0.001}, "spin_in_its_sphere_in_HSE06": {"p": -0.001, "d": -0.003}, "isotropic_a_MHz": {"HSE06": -10.3, "DD-PBE0": -9.94, "r²SCAN": -12.4, "PBEsol": -6.91}, "axial_b_MHz": {"HSE06": -0.63, "DD-PBE0": -0.62, "r²SCAN": -0.75, "PBEsol": -0.47}, "principal_values_in_HSE06_MHz": [-11.6, -10.1, -9.26], "axis_of_b_in_HSE06": "0.80 0.59 -0.09"}], "agreement_between_methods": {"about": "Each is against HSE06. The overlap is 1 − Σ|s − s′|/Σ(|s| + |s′|) over all atoms, and is 1 where their spins are the same. The counts and the mean are over the shells above that have a principal value of 5 MHz or more in HSE06, and the mean is of the changes' sizes, in the principal value whose axis lies nearest to that of HSE06's largest. DD-PBE0 has nearly HSE06's share of exact exchange in this host, so their agreement is little test.", "DD-PBE0": {"overlap_of_the_atoms'_spins": 0.99, "shells_with_the_same_sign_of_a": "8 of 8", "same_strongest_shell": true, "mean_change_in_the_largest_principal_value_percent": 3}, "r²SCAN": {"overlap_of_the_atoms'_spins": 0.97, "shells_with_the_same_sign_of_a": "8 of 8", "same_strongest_shell": true, "mean_change_in_the_largest_principal_value_percent": 13}, "PBEsol": {"overlap_of_the_atoms'_spins": 0.92, "shells_with_the_same_sign_of_a": "7 of 8", "same_strongest_shell": true, "mean_change_in_the_largest_principal_value_percent": 25}}, "host_crystal": {"space_group": "P2_1/c", "primitive_cell_Å": ["5.1136 0.0000 -0.0068", "0.0000 5.1816 0.0000", "-0.8647 0.0000 5.2237"], "supercell_matrix": [[-1, 2, -1], [1, 2, 1], [2, -1, -1]], "nearest_image_Å": 12.4}, "run_times": ["a rough start in PBEsol or PBEsol+U, an HSE06 relaxation, and the couplings in HSE06 and then in the three other methods, in VASP (144 atoms): 7,196 s on 16 vCPUs (AMD EPYC)."]}